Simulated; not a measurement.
{"formula": "Cs2PO3F", "space_group": "Pnma", "property": "large polarons", "method": {"name": "r²SCAN, by Fröhlich's model and Feynman's solution of it, from the band masses, the Born charges and the vibrations at Γ", "program": "dft", "known_error": "In our tests on six simple semiconductors and halides, the electrons' coupling lay within 20% of the value that follows from measurements in five (listed by Devreese, arXiv:cond-mat/0004497) and was half of it in CuCl (whose measured phonon we took from memory), and holes, edges of d or f bands and compounds of Pb, Bi or Po weren't tested."}, "notes": ["Masses are in electron masses, at the polar phonons' energy from each band edge, and α is the Fröhlich coupling. The model leaves out short-range forces, which can trap a carrier whatever its α.", "The remaining notes are on the crystal's structure and ground state.", "The gap in r²SCAN is typically 20 to 30% too narrow, by our tests."], "caution": "Some of these results are doubtful; see the notes after them.", "structure": {"cell": {"a": 8.353, "b": 6.374, "c": 11.019}, "sites": [["Cs", "4c", 0.0023, 0.25, 0.213], ["Cs", "4c", 0.3281, 0.25, 0.9167], ["P", "4c", 0.2523, 0.25, 0.5835], ["O", "4c", 0.2021, 0.25, 0.4516], ["O", "8d", 0.2156, 0.0499, 0.6514], ["F", "4c", 0.4498, 0.25, 0.5767]], "relaxed_in": "r²SCAN", "starting_structure": "a measured one from the Crystallography Open Database"}, "values": {"electron_frohlich_coupling": 4.22, "electron_polaron_binding_meV": 125, "electron_polaron_mass_m_e": 1.3, "hole_frohlich_coupling": 18.4, "hole_polaron_binding_meV": null, "hole_polaron_mass_m_e": null, "mean_longitudinal_polar_phonon_meV": 28}, "ground_state": {"method": "r²SCAN", "program": "dft", "energy_above_hull_meV_per_atom": 0, "magnetic_order": "none"}, "notes_on_the_results": {"notes": ["ε∞ is 2.39 and ε₀ is 6.57, and 1/ε∞ − 1/ε₀, as a mean over directions, is 0.267. The longitudinal polar modes that screen most lie between 19 and 87 meV. One mean stands for them only roughly.", "Electrons, at Γ: the conductivity mass is 0.45, and α uses ⟨√m⟩² = 0.45. Summed over the polar modes, α is 4.22, and with a mean phonon of 28 meV the length √(ħ/2mω) is 17.3 Å. The polaron is bound by 125 meV, and its mass is 1.3.", "Holes, at Γ: the conductivity mass is 8.0, and α uses ⟨√m⟩² = 8.6. Summed over the polar modes, α is 18.36, and with a mean phonon of 28 meV the length √(ħ/2mω) is 4.0 Å. The polaron is bound by 1080 meV, and its mass is 31000. With the band's anisotropy, the coupling is taken to add to the polaron's mass as α = 21.52 would in a round band. By direction and band, the masses run from about 4.7 to 21 or more, so one mass stands for them only roughly. The polaron's binding and mass count as no value, since so strongly coupled a carrier may well trap itself and hop, which a large polaron's model doesn't describe."]}, "run_times": {"this_property": ["r²SCAN DFPT Γ-point phonons, permittivity and Born charges with their ground state (28 atoms, 18 k-points, further k-points of its own for the field's response): 46 s on 16 vCPUs (AMD EPYC).", "r²SCAN single point with band energies (28 atoms, 18 k-points, bands at 56 k-points): 14 s on 16 vCPUs (AMD EPYC).", "Together these used 16 vCPU-minutes."]}}